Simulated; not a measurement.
{"formula": "Ti2O3", "space_group": "R-3c", "property": "relaxed structure and ground state", "method": {"name": "PBE+D3", "program": "dft", "in_general": "The crystal is relaxed with density functional theory in a plane-wave PAW code, using PBE+D3, with spin. That is PBE, a GGA functional, with the D3(BJ) correction for dispersion forces. DFT starts from a learned potential's guess (PET-MAD or PET-OMat) where that lies near the starting structure, and from the starting structure too where the guess goes far. A few collinear magnetic orders are tried wherever a moment survives, and the relaxation keeps the starting symmetry unless such an order lowers it. All this is at 0 K, for perfectly ordered crystals, without zero-point energy, spin–orbit coupling or a Hubbard U."}, "values": {"volume_Å3_per_atom": 10.29, "density_g_per_cm3": 4.64, "formation_energy_eV_per_atom": -2.93, "band_gap_eV": 0.0, "magnetic_order": "none"}, "structure": {"cell": {"a": 5.068, "c": 13.881}, "sites": [["Ti", "12c", 0, 0, 0.1547], ["O", "18e", 0.3134, 0, 0.25]], "relaxed_in": "PBE+D3", "starting_structure": "a measured one from the Crystallography Open Database", "before_relaxation": {"space_group": "R-3c", "cell": {"a": 5.149, "c": 13.642}, "sites": [["Ti", "12c", 0, 0, 0.155], ["O", "18e", 0.317, 0, 0.25]]}}, "measured": ["Measured at an unlisted temperature: a = 5.149 Å and c = 13.642 Å (Zeitschrift für Kristallographie 117, 235, 1962; COD 9008082). The relaxed volume is 1.4% smaller. In the measured cell, the relaxed fractional coordinates put every atom within 0.02 Å of its measured place."], "notes_on_the_results": {"notes": ["Relaxed Ti₂O₃: space group R-3c, 10 atoms in the primitive cell, 10.29 Å³ per atom, 4.64 g/cm³", "Neighbours: Ti has 6 O (3 at 2.00 and 3 at 2.07 Å) [TiO₆ octahedron, angles 83 to 98°]. O has 4 Ti (2 at 2.00 and 2 at 2.07 Å). The shortest Ti–Ti distance is 2.65 Å.", "Formation energy: −2.930 eV per atom, from ω-Ti (space group P6/mmm; PBE+D3 puts this form 15 meV per atom lower than hcp Ti) and O₂ molecules.", "Magnetism: no moments. No lower state came from starting with parallel or opposed spins.", "Band gap (PBE+D3): none, so it is a metal. The density of states at the Fermi level, averaged over about 0.1 eV, is 0.40 per eV per atom."]}, "run_times": {"this_calculation": ["PBE+D3 single point, 10 runs: from 3 s (10 atoms, 6×6×6 k-mesh, light settings) to 42 s (20 atoms, 108 k-points, spin-polarised, light settings) on 4 vCPUs (AMD EPYC), summing to 3.1 min.", "PBE+D3 relaxation (10 atoms, 432 k-points, 6 steps): 27 s on 4 vCPUs (AMD EPYC).", "PBE+D3 single point with band energies (10 atoms, 448 k-points, bands at 247 k-points): 26 s on 4 vCPUs (AMD EPYC).", "s-dftd3, D3 dispersion energies at several volumes (10 atoms): 1 s on 4 vCPUs (Intel Xeon).", "Together these used 16 vCPU-minutes."]}}